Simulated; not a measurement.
{"material": "amorphous Si₀.₉La₀.₁O₁.₄₂N₀.₃₅ on 4H-SiC", "family": "amorphous insulators on GaN and silicon carbide", "design": {"channel": "4H-SiC", "host": "Si", "guest": "La", "share": 0.1, "nitrogen": 0.2}, "what": "band alignment of amorphous Si₀.₉La₀.₁O₁.₄₂N₀.₃₅ on 4H-SiC(0001)", "method": "The line-up is the mean of 10 stacks in r²SCAN, and the insulator's edges are the median of 6 vibrating cells in dielectric-dependent PBE0. All were quenched with the learned potential PET-MAD. The channel's edges are HSE06's, with spin–orbit coupling. The code is our DFT code, but for the channel's lattice and spin–orbit shift and the permittivity, which are VASP's. The interfaces are abrupt, with no interlayer. A stack has a gap if r²SCAN gives it over 0.3 eV at its one k-point. The others are averaged in, and the barriers are unsound if they are the majority. The optical permittivity is from r²SCAN in VASP.", "check_against_measurements": {"summary": "Barriers for holes were compared with 18 photoemission values from three groups, mostly of simple oxides on GaN. A change of insulator within one group's values was 0.63 eV off, against 1.03 eV for predicting no change, but among the metal oxides alone it was hardly better than predicting no change. Barriers for electrons failed the same check (1.6 eV off, no better than no change), and oxynitrides, the interface's own dipole and the other properties are unchecked.", "properties": {"barrier for holes": {"bar": "missed, with an error in a change of 0.63 eV, where 0.5 was allowed and predicting no change gives 1.03", "least_change_taken_as_resolved": "0.65 eV"}}, "failed": {"barrier for electrons": "an error in a change of 1.63 eV, against a bar of 0.50 and 1.60 for predicting no change"}}, "known_limit": "Against 12 measured cases on GaN and SiC, ten of this method's conduction edges were within about 0.8 eV, as often high as low. MgO's was about 3 eV too low, and that of an oxide of Al and Ti 1.5 eV too high. So a change in the barrier for electrons between insulators was no better than predicting none.", "caveats": ["By our own rule, a cell is partly crystallised if its cations' strongest Bragg peak is over half a perfect crystal's. Glassy ones have 0.15 to 0.4 of it, and some lie between.", "The hybrid's gaps of these glasses can miss those of real films by about 2 eV either way. Silica's is 9.9 eV against a measured 8.9 (Afanas'ev and Stesmans, 2000), and MgO's barriers on GaN are 2.3 eV for holes and 0.1 for electrons, against a measured 1.2 and 2.8 (Supardan and colleagues, 2019)."], "against_photoemission": "This very pair wasn't compared. In the check's SiO₂ on 4H-SiC, the insulator's conduction edge over the channel's valence edge is 0.13 eV above one group's measured value, and the barrier for holes is 0.88 eV above one group's measured value. Nitrogen moves the valence edge, and this design may miss by another amount.", "percent_of_stacks_with_a_gap": 90.0, "channel_gap_ev": 3.137, "values": {"electron_barrier_ev": 2.343, "hole_barrier_ev": 1.489, "insulator_gap_ev": 6.97, "density_g_cm3": 2.779, "optical_permittivity": 2.592}, "standard_errors_of_sampling": {"electron_barrier_ev": 0.197, "hole_barrier_ev": 0.17, "insulator_gap_ev": 0.195, "density_g_cm3": 0.026, "optical_permittivity": 0.013}, "partly_crystallised_but_counted_with_the_rest": {"stacks": "0 of 10", "cells_of_the_glass": "0 of 6"}, "definitions": "The barrier for holes is the channel's valence edge less the insulator's, and that for electrons is the insulator's conduction edge less the channel's. By our own rule, the glass's valence edge passes over one filled level for every 20 anions, which in oxides usually puts it 0.2 to 0.7 eV under the highest, and with nitrogen can put it further. Its conduction edge passes over up to as many empty levels that are spread over fewer than ten atoms.", "run_times": ["r²SCAN and HSE06 on the channel's crystal in our DFT code (8 atoms): 8 s on 16 vCPUs (Intel Xeon).", "melt, quench and vibrations of the glass with PET-MAD, 6 runs (111 atoms): 949 to 2,438 s each on 4 vCPUs (AMD EPYC, Intel Xeon).", "r²SCAN relaxation of the glass in our DFT code, 6 runs (111 atoms): 104 to 341 s each on 16 vCPUs (AMD EPYC, Intel Xeon).", "levels of the glass in our DFT code, once with HSE06 and twice with dielectric-dependent PBE0, 6 runs (111 atoms): 205 to 1,278 s each on 16 vCPUs (AMD EPYC, Intel Xeon).", "melt and quench of the insulator on the channel with PET-MAD, 10 runs (287 atoms): 772 to 1,752 s each on 16 vCPUs (AMD EPYC, Intel Xeon).", "r²SCAN relaxation of the stack in our DFT code, 10 runs (383 atoms): 191 to 485 s each on 16 vCPUs (AMD EPYC, Intel Xeon)."]}